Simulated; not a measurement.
{"formula": "Sr2AlSbO6", "space_group": "Fm-3m", "property": "band gap", "method": {"name": "HSE06, without phonons or spin–orbit coupling, but for the values that name the coupling", "program": "dft"}, "notes": ["The change that spin–orbit coupling makes to the gap is from HSE06 made self-consistent with it."], "structure": {"cell": {"a": 7.771}, "sites": [["Sr", "8c", 0.25, 0.25, 0.25], ["Al", "4a", 0, 0, 0], ["Sb", "4b", 0.5, 0.5, 0.5], ["O", "24e", 0.2464, 0, 0]], "relaxed_in": "r²SCAN", "starting_structure": "a calculated one from the Open Quantum Materials Database"}, "values": {"band_gap_eV": 4.13, "gap_type": "direct", "valence_top_at": "Γ", "conduction_bottom_at": "Γ", "least_direct_gap_eV": 4.13, "band_gap_with_spin_orbit_eV": 4.13, "least_direct_gap_with_spin_orbit_eV": 4.13}, "ground_state": {"method": "r²SCAN", "program": "dft", "energy_above_hull_meV_per_atom": 0, "band_gap_eV": 3.14, "band_gap_with_spin_orbit_eV": 3.14, "magnetic_order": "none"}, "notes_on_the_results": {"on_the_method": {"known_error": "In our tests on crystals other than halides to which it gave 4 to 6 eV, HSE06 missed 14 measured band gaps by 0.4 eV on average, nearly always too narrow, and 28 edges of absorption by as much, either way."}}, "run_times": {"this_property": ["HSE06 single point, 2 runs (10 atoms): 5 s (4×4×4 k-mesh) and 14 s (3×3×3 k-mesh) on 16 vCPUs (AMD EPYC).", "HSE06+SOC single point (10 atoms, 3×3×3 k-mesh): 27 s on 16 vCPUs (Intel Xeon).", "Together these used 12 vCPU-minutes."]}}